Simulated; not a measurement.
{"formula": "PdIrO4", "space_group": "I4_1md", "property": "plasma frequency and Fermi velocity", "method": {"name": "r²SCAN", "program": "The DFT code and BoltzTraP2 26.3.1", "known_error": "In our tests on 28 metals, its plasma frequencies missed the measured ones by 13% in the median and were mostly too high, most of all in the magnets Fe and FeSn, at 1.7 and 2.6 times the measured."}, "notes": ["BoltzTraP2 interpolated the bands from 729 irreducible k-points. The sums over the Fermi surface are at 300 K, without spin–orbit coupling. The plasma frequency is Drude's, unscreened. All electrons are taken to have one mean free path λ, which isn't calculated. Correlations that make electrons heavier are left out.", "These are the figures of the magnetic order that is given, and can change much with that order.", "The remaining notes are on the crystal's structure and ground state.", "Without a U, r²SCAN can turn an insulating oxide or halide with moments into a metal.", "r²SCAN can give a metal moments that are too large, or that the real one lacks, and can choose the wrong order."], "caution": "The crystal's structure or ground state is in some doubt; see the notes after the results.", "values": {"plasma_frequency_eV": 2.33, "rms_fermi_velocity_1e5_m_per_s": 2.12, "resistivity_times_mean_free_path_1e-16_ohm_m2": 21.2, "lowest_plasma_frequency_eV": 2.09, "highest_plasma_frequency_eV": 2.44, "resistivity_times_mean_free_path_along_best_axis_1e-16_ohm_m2": 19.6, "resistivity_times_mean_free_path_along_worst_axis_1e-16_ohm_m2": 25.5}, "structure": {"cell": {"a": 6.399, "c": 6.299}, "sites": [["Pd", "4a", 0, 0, 0], ["Ir", "4a", 0, 0, 0.4983], ["O", "8b", 0, 0.1898, 0.2525], ["O", "8b", 0, 0.1982, 0.7433]], "relaxed_in": "r²SCAN", "starting_structure": "a calculated one from the Alexandria database"}, "ground_state": {"method": "r²SCAN", "program": "dft", "energy_above_hull_meV_per_atom": 16, "magnetic_order": "antiferromagnetic"}, "notes_on_the_results": {"notes": ["The plasma frequency is 2.44 eV in the ab plane and 2.09 along c, with a root mean square of 2.33. On their own k-mesh, these sums have 0.50 states per eV and atom at the Fermi level.", "The resistivity times λ is 19.6 × 10⁻¹⁶ Ω m² in the ab plane and 25.5 along c, with a harmonic mean of 21.2.", "The remaining notes are on the crystal's structure and ground state.", "The crystal lies 16 meV per atom above another structure of this formula, one from our own calculations in space group P2/m."]}, "run_times": {"this_property": ["r²SCAN single point with band energies, 5 runs (12 atoms, 9×9×9 k-mesh, spin-polarised): from 26 s (bands at 102 k-points) to 45 s (bands at 729 k-points) on 16 vCPUs (AMD EPYC), summing to 3.0 min.", "BoltzTraP2, band interpolation and Boltzmann transport, 3 runs (12 atoms, 12 bands): from 6 s (102 irreducible k-points) to 8 s (729 irreducible k-points) on 4 vCPUs (AMD EPYC), summing to 20 s.", "Together these used 50 vCPU-minutes."]}}